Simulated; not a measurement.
{"formula": "Ca6Pd2In", "space_group": "Immm", "property": "plasma frequency and Fermi velocity", "method": {"name": "r²SCAN", "program": "The DFT code and BoltzTraP2 26.3.1", "known_error": "In our tests on 28 metals, its plasma frequencies missed the measured ones by 13% in the median and were mostly too high, most of all in the magnets Fe and FeSn, at 1.7 and 2.6 times the measured."}, "notes": ["BoltzTraP2 interpolated the bands from 1331 irreducible k-points. The sums over the Fermi surface are at 300 K, without spin–orbit coupling. The plasma frequency is Drude's, unscreened. All electrons are taken to have one mean free path λ, which isn't calculated. Correlations that make electrons heavier are left out.", "These are the figures of the magnetic order that is given, and can change much with that order."], "caution": "The crystal's structure or ground state is in some doubt; see the notes after the results.", "structure": {"cell": {"a": 9.689, "b": 9.891, "c": 11.058}, "sites": [["Ca", "8l", 0, 0.3066, 0.2423], ["Ca", "8m", 0.1843, 0, 0.1619], ["Ca", "8n", 0.2916, 0.3214, 0], ["Pd", "4g", 0, 0.1835, 0], ["Pd", "4i", 0, 0, 0.3715], ["In", "2b", 0, 0.5, 0.5], ["In", "2d", 0.5, 0, 0.5]], "relaxed_in": "r²SCAN", "starting_structure": "a calculated one from the Alexandria database"}, "values": {"plasma_frequency_eV": 2.41, "rms_fermi_velocity_1e5_m_per_s": 3.29, "resistivity_times_mean_free_path_1e-16_ohm_m2": 31.2, "lowest_plasma_frequency_eV": 1.82, "highest_plasma_frequency_eV": 3.01, "resistivity_times_mean_free_path_along_best_axis_1e-16_ohm_m2": 22.7, "resistivity_times_mean_free_path_along_worst_axis_1e-16_ohm_m2": 45.5, "spin_polarisation_of_current_percent": -15}, "ground_state": {"method": "r²SCAN", "program": "dft", "energy_above_hull_meV_per_atom": 33, "magnetic_order": "ferromagnetic"}, "notes_on_the_results": {"notes": ["The plasma frequency is 3.01 eV along b, 2.25 along a and 1.82 along c, with a root mean square of 2.41.", "The resistivity times λ is 22.7 × 10⁻¹⁶ Ω m² along b, 33.2 along a and 45.5 along c, with a harmonic mean of 31.2.", "The mean plasma frequency is 1.57 eV for the majority spin and 1.83 eV for the minority spin, which add in squares. In these sums the two spins have 0.19 and 0.42 states per eV and atom, with root-mean-square velocities of 3.80 and 3.02 × 10⁵ m/s. With one relaxation time, the current's spin polarisation is 15%, in favour of the minority spin.", "The remaining notes are on the crystal's structure and ground state.", "DFT often gives a metal weak moments that the real one lacks, so this one's may not be real."]}, "run_times": {"this_property": ["r²SCAN single point with band energies, 11 runs (18 atoms, 192 k-points, spin-polarised): from 52 s (bands at 38 k-points) to 7.6 min (bands at 320 k-points) on 16 vCPUs, summing to 45 min.", "BoltzTraP2, band interpolation and Boltzmann transport, 5 runs (18 atoms): from 4 s (19 bands, 38 irreducible k-points) to 19 s (18 bands, 1,331 irreducible k-points) on 4 vCPUs (AMD EPYC), summing to 39 s.", "Together these used 12 vCPU-hours."]}}